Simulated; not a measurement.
{"series": "Loss of a proton from Ga(III) with n × 1,2,4-triazole, at a net charge of +3", "what_changes": "the number of ligands, n", "about": "These values are gathered from the members' own records, and the series may have further members that aren't given here. A pair of members is compared in the methods that have both. The methods disagree on it if two put it in opposite orders, each by more than any stated margin, and it's otherwise too close to tell if one is within that margin. Signs are counted likewise. A percentage is null where the mean size is within the margin. Agreement between methods doesn't show that they're right.", "quantities": [{"quantity": "pKa, with 12 outer waters", "methods_and_checks": ["Single points in def2-TZVPD and SMD water, with any CCSD(T) in a local approximation (DLPNO) and near its basis limit, on B3LYP-D4's structures and vibrations of the lowest forms that a learned potential proposed, at 25 °C. Any CCSD(T) has ωB97M-V's outer waters. All methods share their arrangements, which scatter by about 6 kJ/mol a solute, so small differences between members may be chance. Against 183 pKa values of complexes and oxoacids that were measured, or follow from measured constants, ωB97M-V's values with 12 outer waters were 1.6 powers of ten off on average (26% of their mean size), with a mean error of −0.3. The other methods' average misses were: PBE0-D3(BJ) 2.2, r²SCAN-D4 2.6, CCSD(T) 2.1 (on 81). Between like-charged cases that differ only in the ion or the ligand, the 1548 changes were off by 55% of their measured mean size, and 90% of the 1221 of a power of ten or more had the right sign. Within one oxidation state, the 563 changes were off by 80% of their measured mean size, and 85% of the 362 of a power of ten or more had the right sign. The check of ωB97M-V, whose marks were 2 powers of ten, 50% and 85%, was missed. "], "members": [{"member": "n = 1", "note": "[Ga(C₂H₃N₃)(H₂O)₅]³⁺ ⇌ [Ga(C₂H₃N₃)(OH)(H₂O)₄]²⁺ + H⁺.", "ωB97M-V": 4.9, "PBE0-D3(BJ)": 3.8, "r²SCAN-D4": 3.4, "CCSD(T)": 4.4}, {"member": "n = 2", "note": "[Ga(C₂H₃N₃)₂(H₂O)₄]³⁺ ⇌ [Ga(C₂H₃N₃)₂(OH)(H₂O)₃]²⁺ + H⁺. Its record lists a doubt.", "ωB97M-V": 0.0, "PBE0-D3(BJ)": -0.2, "r²SCAN-D4": -1.2}], "agreement": {"margin": 0.5, "all methods": {"on_each_member's_sign": {"agree": 1, "disagree": 0, "too_close_to_tell": 1}, "on_each_pair's_order": {"agree": 1, "disagree": 0}}, "PBE0-D3(BJ) against ωB97M-V": {"on_each_member's_sign": {"agree": 1, "disagree": 0, "too_close_to_tell": 1}, "on_each_pair's_order": {"agree": 1, "disagree": 0}, "mean_difference": -0.65, "mean_absolute_difference_as_percent_of_the_mean_size": 26.5, "mean_absolute_difference_in_changes_between_members_as_percent_of_their_mean_size": 18.4}, "r²SCAN-D4 against ωB97M-V": {"on_each_member's_sign": {"agree": 1, "disagree": 0, "too_close_to_tell": 1}, "on_each_pair's_order": {"agree": 1, "disagree": 0}, "mean_difference": -1.35, "mean_absolute_difference_as_percent_of_the_mean_size": 55.1, "mean_absolute_difference_in_changes_between_members_as_percent_of_their_mean_size": 6.1}}}, {"quantity": "pKa, with no outer waters", "methods_and_checks": ["Single points in def2-TZVPD and SMD water, with any CCSD(T) in a local approximation (DLPNO) and near its basis limit, on B3LYP-D4's structures and vibrations of the lowest forms that a learned potential proposed, at 25 °C. Each species' form was chosen by ωB97M-V, allowing for outer waters, and so needn't be its lowest without them, or in another method. Against 184 pKa values of complexes and oxoacids that were measured, or follow from measured constants, ωB97M-V's values with no outer waters were 3.7 powers of ten off on average (61% of their mean size), with a mean error of −1.6. The other methods' average misses were: PBE0-D3(BJ) 3.7, r²SCAN-D4 3.6, LC-ωPBE-D3(BJ) 3.8, CCSD(T) 4.3 (on 98). Between like-charged cases that differ only in the ion or the ligand, the 1583 changes were off by 91% of their measured mean size, and 87% of the 1256 of a power of ten or more had the right sign. Within one oxidation state, the 564 changes were off by 118% of their measured mean size, and 85% of the 363 of a power of ten or more had the right sign. The check of ωB97M-V, whose marks were 2 powers of ten, 50% and 85%, was missed. "], "members": [{"member": "n = 1", "note": "[Ga(C₂H₃N₃)(H₂O)₅]³⁺ ⇌ [Ga(C₂H₃N₃)(OH)(H₂O)₄]²⁺ + H⁺.", "ωB97M-V": -4.1, "PBE0-D3(BJ)": -1.6, "r²SCAN-D4": -3.2, "LC-ωPBE-D3(BJ)": -1.1, "CCSD(T)": -2.9}, {"member": "n = 2", "note": "[Ga(C₂H₃N₃)₂(H₂O)₄]³⁺ ⇌ [Ga(C₂H₃N₃)₂(OH)(H₂O)₃]²⁺ + H⁺. Its record lists a doubt.", "ωB97M-V": -3.2, "PBE0-D3(BJ)": -0.4, "r²SCAN-D4": -1.9, "LC-ωPBE-D3(BJ)": -0.1}], "agreement": {"margin": 0.5, "all methods": {"on_each_member's_sign": {"agree": 1, "disagree": 0, "too_close_to_tell": 1}, "on_each_pair's_order": {"agree": 1, "disagree": 0}}, "PBE0-D3(BJ) against ωB97M-V": {"on_each_member's_sign": {"agree": 1, "disagree": 0, "too_close_to_tell": 1}, "on_each_pair's_order": {"agree": 1, "disagree": 0}, "mean_difference": 2.65, "mean_absolute_difference_as_percent_of_the_mean_size": 72.6, "mean_absolute_difference_in_changes_between_members_as_percent_of_their_mean_size": 33.3}, "r²SCAN-D4 against ωB97M-V": {"on_each_member's_sign": {"agree": 2, "disagree": 0}, "on_each_pair's_order": {"agree": 1, "disagree": 0}, "mean_difference": 1.1, "mean_absolute_difference_as_percent_of_the_mean_size": 30.1, "mean_absolute_difference_in_changes_between_members_as_percent_of_their_mean_size": 44.4}, "LC-ωPBE-D3(BJ) against ωB97M-V": {"on_each_member's_sign": {"agree": 1, "disagree": 0, "too_close_to_tell": 1}, "on_each_pair's_order": {"agree": 1, "disagree": 0}, "mean_difference": 3.05, "mean_absolute_difference_as_percent_of_the_mean_size": 83.6, "mean_absolute_difference_in_changes_between_members_as_percent_of_their_mean_size": 11.1}}}]}